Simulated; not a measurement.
{"formula": "Co(SO4)2", "space_group": "C2/m", "property": "band gap", "method": {"name": "HSE06, without phonons or spin–orbit coupling", "program": "dft", "known_error": "In our tests on 44 magnetic insulators of 3d metals, HSE06 missed the measured gap, mostly an edge of absorption, by 0.7 eV on average, and was usually too wide."}, "notes": ["Whether the gap is direct is judged in the zone of the magnetic cell, which is twice as large as the crystal's primitive cell and folds its bands.", "The remaining notes are on the crystal's structure and ground state.", "r²SCAN+U+rVV10 can choose the wrong magnetic order, or give one to a crystal that really has none."], "caution": "The crystal's structure or ground state is in some doubt; see the notes after the results.", "values": {"band_gap_eV": 2.33, "gap_type": "indirect", "least_direct_gap_eV": 2.44, "sizes_of_the_largest_moments_within_atomic_spheres_μB": {"Co": 1.13}}, "structure": {"cell": {"a": 9.057, "b": 6.749, "c": 4.431, "beta": 99.01}, "sites": [["Co", "2a", 0, 0, 0], ["S", "4i", 0.195, 0, 0.6532], ["O", "4i", 0.1683, 0, 0.3095], ["O", "4i", 0.3521, 0, 0.7473], ["O", "8j", 0.1101, 0.1693, 0.7747]], "relaxed_in": "r²SCAN+U+rVV10 (U = 2.3 eV on Co)", "starting_structure": "a calculated one from the Alexandria database"}, "ground_state": {"method": "r²SCAN+U+rVV10", "program": "dft", "energy_above_hull_meV_per_atom": 150, "band_gap_eV": 1.28, "magnetic_order": "antiferromagnetic"}, "notes_on_the_results": {"notes": ["The remaining notes are on the crystal's structure and ground state.", "The crystal's relaxation moved far from the starting structure."]}, "run_times": {"this_property": ["HSE06 single point with band energies (22 atoms, 30 k-points, bands at 5 k-points, spin-polarised): 48 s on 16 vCPUs (AMD EPYC)."]}}